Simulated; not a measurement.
{"formula": "Mg4ZnO4(OH)2", "space_group": "P-3m1", "property": "refractive index and optical absorption", "method": {"name": "r²SCAN+rVV10 by independent particles, moved to HSE06's gap, without excitons, local fields, phonons or spin–orbit coupling", "program": "dft", "known_error": "In our tests on 54 crystals with direct gaps over 1.2 eV, it missed the refractive index measured below the gap by 3% on average, while Abbe numbers were about a quarter too high, and absorption near the edge was often only half the measured."}, "notes": ["Local fields would lower the index and the absorption most for light polarised perpendicular to its layers. In our tests on four layered semiconductors, that index less the one within the layers was 0.2 to 0.6 too high, so a large birefringence may be half the real one, and a small one many times too small or of the wrong sign.", "The remaining notes are on the crystal's structure and ground state.", "The gap in r²SCAN+rVV10 is typically 20 to 30% too narrow, by our tests."], "values": {"refractive_index_at_long_wavelengths": 1.7, "electronic_permittivity": 2.89, "refractive_index_at_589_nm": 1.72, "refractive_index_at_589_nm_by_polarisation": {"across c": 1.71, "along c": 1.73}, "birefringence_at_long_wavelengths": 0.015, "birefringence_at_589_nm": 0.014, "abbe_number": 58, "onset_of_direct_absorption_at_1_per_μm_eV": 5.74, "onset_above_band_gap_eV": 0.53, "onset_of_direct_absorption_at_10_per_μm_eV": 6.24, "direct_absorption_at_589_nm_per_μm": 0, "efficiency_of_an_ideal_solar_cell_0.5_μm_thick_by_direct_absorption_percent": 0.0}, "structure": {"cell": {"a": 3.012, "c": 14.555}, "sites": [["Mg", "2d", "1/3", "2/3", 0.1664], ["Mg", "2d", "1/3", "2/3", 0.6674], ["Zn", "1a", 0, 0, 0], ["O", "2c", 0, 0, 0.2493], ["O", "2d", "1/3", "2/3", 0.4054], ["O", "2d", "1/3", "2/3", 0.9146], ["H", "2d", "1/3", "2/3", 0.4712]], "relaxed_in": "r²SCAN+rVV10", "starting_structure": "a calculated one, made by putting other elements into a structure from the Materials Project or the Crystallography Open Database and relaxing it with the learned potential PET-OMat"}, "ground_state": {"method": "r²SCAN+rVV10", "program": "dft", "energy_above_hull_meV_per_atom": 27, "magnetic_order": "none"}, "notes_on_the_results": {"notes": ["Every transition is moved up by 1.15 eV, which makes the least direct gap 5.21 eV, as in HSE06. That is also its band gap.", "The transition across r²SCAN+rVV10's least direct gap, at Γ, is forbidden or nearly so: its Kane energy 2|p|²/m is under 0.01 eV. The first transition at that point whose mean Kane energy is 1 eV or more lies 0.52 eV higher.", "Direct absorption that is under 1 per μm, but can still matter in a thick piece, begins at the least direct gap of 5.21 eV.", "Some polarisation reaches 1 per μm at 5.73 eV, and at 5.92 eV all of them do, a spread of 0.19 eV. By axis, it is first reached at 5.73 eV across c and 5.92 eV along c.", "Up to 12 eV, the mean ε₂, smoothed by 0.1 eV, has peaks of 2.5 at 10.2 eV and 2.6 at 11.6 eV.", "The onsets share the error of HSE06's gap. In our tests on crystals other than halides to which it gave 4 to 6 eV, HSE06 missed 14 measured band gaps by 0.4 eV on average, nearly always too narrow, and 28 edges of absorption by as much, either way."]}, "run_times": {"this_property": ["HSE06 single point (13 atoms, 72 k-points): 10 s on 16 vCPUs (Intel Xeon).", "r²SCAN+rVV10 single point with independent-particle optics (13 atoms, 162 k-points, 75 bands, k·p interpolation between the k-points): 30 s on 4 vCPUs (Intel Xeon).", "r²SCAN+rVV10 single point with independent-particle optics (13 atoms, 162 k-points, 1 k-point for the optics, 20 empty bands): 9 s on 4 vCPUs (Intel Xeon).", "Together these used 5.3 vCPU-minutes."]}}